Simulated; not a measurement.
{"formula": "YScAuIn", "space_group": "F-43m", "property": "band gap", "method": {"name": "HSE06, without phonons or spin–orbit coupling", "program": "dft", "known_error": "In our tests HSE06 closed several narrow gaps, of up to 0.3 eV, and an optical one of 0.75 eV. A zero can also be false where the real crystal has a lower symmetry."}, "structure": {"cell": {"a": 7.165}, "sites": [["Y", "4a", 0, 0, 0], ["Sc", "4b", 0.5, 0.5, 0.5], ["Au", "4c", 0.25, 0.25, 0.25], ["In", "4d", 0.75, 0.75, 0.75]], "relaxed_in": "r²SCAN", "starting_structure": "a calculated one from the Alexandria database"}, "values": {"band_gap_eV": 0.0, "band_gap_with_spin_orbit_eV": null}, "ground_state": {"method": "r²SCAN", "program": "dft", "energy_above_hull_meV_per_atom": 88, "band_gap_eV": 0.0, "band_gap_with_spin_orbit_eV": 0.0, "magnetic_order": "none"}, "notes_on_the_results": {"notes": ["HSE06 with spin–orbit coupling wasn't run, since so plain a metal would have no gap with it either."]}, "run_times": {"this_property": ["HSE06 single point with band energies (4 atoms, 6×6×6 k-mesh, bands at 5 k-points): 23 s on 16 vCPUs (AMD EPYC)."]}}